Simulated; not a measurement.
{"formula": "Li2Fe(CO3)(PO4)", "space_group": "P-1", "property": "refractive index and optical absorption", "method": {"name": "r²SCAN+U by independent particles, moved to HSE06's gap, without excitons, local fields, phonons or spin–orbit coupling", "program": "dft", "known_error": "We have no test on magnets, and in our tests on 54 other crystals with direct gaps over 1.2 eV, it missed the refractive index measured below the gap by 3% on average."}, "notes": ["In a magnet one shift for all transitions is crude, and those within an ion's own shell, which colour many such crystals, are missing.", "The onsets share the error of HSE06's gap. In our tests on 44 magnetic insulators of 3d metals, HSE06 missed the measured gap, mostly an edge of absorption, by 0.7 eV on average, and was usually too wide.", "The remaining notes are on the crystal's structure and ground state.", "In our tests on oxides, the gap in r²SCAN with a U missed measured ones by 0.5 eV on average, and was about as often too wide as too narrow.", "r²SCAN+U can choose the wrong magnetic order, or give one to a crystal that really has none."], "caution": "Some of these results are doubtful; see the notes after them.", "values": {"refractive_index_at_long_wavelengths": 1.7, "electronic_permittivity": 2.88, "refractive_index_at_589_nm": 1.73, "refractive_index_at_589_nm_by_polarisation": {"nearly perpendicular to the ac plane": 1.67, "nearly perpendicular to the bc plane": 1.71, "at 9° from c": 1.81}, "birefringence_at_long_wavelengths": 0.126, "birefringence_at_589_nm": 0.14, "abbe_number": 27, "onset_of_direct_absorption_at_1_per_μm_eV": 4.15, "onset_above_band_gap_eV": 0.48, "onset_of_direct_absorption_at_10_per_μm_eV": 4.66, "direct_absorption_at_589_nm_per_μm": 0, "efficiency_of_an_ideal_solar_cell_0.5_μm_thick_by_direct_absorption_percent": 0.2}, "structure": {"cell": {"a": 4.968, "b": 6.26, "c": 8.419, "alpha": 95.87, "beta": 92.4, "gamma": 94.46}, "sites": [["Li", "2i", 0.1597, 0.0276, 0.2086], ["Li", "2i", 0.2525, 0.5364, 0.2287], ["Fe", "2i", 0.3084, 0.7507, 0.6481], ["C", "2i", 0.2487, 0.7486, 0.9395], ["P", "2i", 0.2074, 0.2416, 0.5795], ["O", "2i", 0.0466, 0.7108, 0.8304], ["O", "2i", 0.0873, 0.6984, 0.4439], ["O", "2i", 0.2093, 0.7531, 0.0858], ["O", "2i", 0.2085, 0.0556, 0.6837], ["O", "2i", 0.3214, 0.174, 0.415], ["O", "2i", 0.3823, 0.4398, 0.6585], ["O", "2i", 0.4811, 0.7827, 0.8808]], "relaxed_in": "r²SCAN+U (U = 2.5 eV on Fe)", "starting_structure": "a calculated one from the Materials Project"}, "ground_state": {"method": "r²SCAN+U", "program": "dft", "energy_above_hull_meV_per_atom": 15, "magnetic_order": "antiferromagnetic"}, "notes_on_the_results": {"notes": ["Every transition is moved up by 1.12 eV, which makes the least direct gap 3.68 eV, as in HSE06. That is also its band gap, to within 0.02 eV.", "The transition across r²SCAN+U's least direct gap is forbidden or nearly so: its Kane energy 2|p|²/m is under 0.01 eV. No transition at that point up to 3.0 eV higher has a mean Kane energy of 1 eV.", "Direct absorption that is under 1 per μm, but can still matter in a thick piece, begins at the least direct gap of 3.68 eV.", "Some polarisation reaches 1 per μm at 3.77 eV, but from 3.82 to 4.12 eV none does, and only at 4.21 eV do they all. The first polarisation lies at 23° from b and the last at 38° from a, 85° apart. In between, the strongest absorption falls back to 0.00 per μm, at 4.03 eV.", "Up to 11 eV, the mean ε₂, smoothed by 0.1 eV, has peaks of 3.4 at 5.0 eV, 0.91 at 7.1 eV and 2.6 at 9.2 eV.", "A weaker band lies below the main absorption, and the onset at 1 per μm may be either's."]}, "run_times": {"this_property": ["HSE06 single point with band energies (48 atoms, 20 k-points, bands at 7 k-points, spin-polarised): 2.5 min on 32 vCPUs (Intel Xeon).", "r²SCAN+U single point with independent-particle optics (48 atoms, 84 k-points, 42-point k-mesh for the optics, 288 bands, k·p interpolation between the k-points, spin-polarised): 2.2 min on 16 vCPUs (AMD EPYC).", "r²SCAN+U single point with independent-particle optics (48 atoms, 84 k-points, 1 k-point for the optics, 89 empty bands, spin-polarised): 1.9 min on 16 vCPUs (Intel Xeon).", "Together these used 2.5 vCPU-hours."]}}